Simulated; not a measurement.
{"formula": "NaTlO", "space_group": "Pmmn", "property": "band gap", "method": {"name": "HSE06, without phonons or spin–orbit coupling, but for the values that name the coupling", "program": "dft", "known_error": "In our tests on 27 semiconductors to which it gave under 1 eV, HSE06 missed the measured gap by 0.2 eV on average."}, "notes": ["HSE06's band edges were sought on its k-mesh, at points where the ground state's bands lie at or near their edges, and where its own levels pointed to a narrower gap. So a place that symmetry doesn't fix is usually taken from those bands, and is only rough.", "The change that spin–orbit coupling makes to the gap is from HSE06 made self-consistent with it.", "Coordinates of k are in the reciprocal axes of the conventional cell."], "structure": {"origin_choice": 2, "cell": {"a": 3.442, "b": 4.519, "c": 7.488}, "sites": [["Na", "2a", 0.25, 0.25, 0.0671], ["Tl", "2a", 0.25, 0.25, 0.6394], ["O", "2b", 0.25, 0.75, 0.1445]], "relaxed_in": "r²SCAN+rVV10", "starting_structure": "a calculated one from the Open Quantum Materials Database"}, "values": {"band_gap_eV": 0.99, "gap_type": "indirect", "valence_top_at": "near k = (0.12, 0, 0)", "conduction_bottom_at": "near k = (0, 0.28, 0.5)", "least_direct_gap_eV": 1.91, "least_direct_gap_at": "near k = (0, 0.17, 0.03)", "band_gap_with_spin_orbit_eV": 0.95, "least_direct_gap_with_spin_orbit_eV": 1.85}, "ground_state": {"method": "r²SCAN+rVV10", "program": "dft", "energy_above_hull_meV_per_atom": 28, "band_gap_eV": 0.7, "band_gap_with_spin_orbit_eV": 0.66, "magnetic_order": "none"}, "notes_on_the_results": {"notes": ["The remaining notes are on the crystal's structure and ground state.", "The crystal lies 28 meV per atom above another structure of this formula, one built by analogy with a form of KTlO, in space group C2/m."]}, "run_times": {"this_property": ["HSE06 single point with band energies, 2 runs (6 atoms): 5 s (32 k-points, bands at 3 k-points) and 17 s (128 k-points, bands at 6 k-points) on 16 vCPUs.", "HSE06+SOC single point with band energies (6 atoms, 32 k-points, bands at 3 k-points): 33 s on 16 vCPUs (Intel Xeon).", "Together these used 15 vCPU-minutes."]}}